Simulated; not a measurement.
{"film": "amorphous In–Zn oxide (In:Zn = 1:3)", "defect": "an oxygen vacancy", "method": "Plane-wave PAW DFT in VASP 6.6.1, with the potentials In_d, Ga_d_GW, Zn, O and H, at 450 eV, in a periodic amorphous cell of about 72 metal atoms, made self-consistent at the one k-point (¼, ¼, ¼). Each run begins with a rough one in PBEsol, which in a charged cell gives a BRMIX warning, as it starts from neutral atoms. Every run is a single point at a structure that r²SCAN relaxed in our DFT code, in a cell that a learned potential had quenched. A defect's structure is a minimum from a search about one site. It needn't be the lowest there, nor its charge the stable one. The cell has one defect for about 100 O, and a uniform background cancels any charge. Its O are matched to the perfect film's by the least movement, which also names any vacant site, and a distance from the defect is from the nearest of that site and its H. r²SCAN and LAK are meta-GGAs, and HSE06 is a screened hybrid. A shift is a core electron's binding energy, as XPS sees it, less its element's mean in the perfect cell. An initial-state shift has no hole, and is that of the depth of r²SCAN's 1s level, for the metals too. A shift with the hole comes from the cost in total energy of taking an electron from one atom's O 1s, In 3d, Ga 2p or Zn 2p shell and out of the cell, while the valence electrons relax, without spin, and the atoms and the other core electrons are held. That cost less the 1s level's depth is set against its mean over eight O, or two atoms of that metal, drawn at random from the perfect cell, and the difference is added to the initial-state shift. A defect's cell is aligned with the perfect one on the levels of the half of the atoms that lie furthest from the defect. The atoms described are any hydroxyl's O, the nearest metal to any H on metal and, where electrons are trapped, the nearby metal or pair of metals whose spheres gain most s electrons in r²SCAN. Beside an H, those must also match the metals that hold the electrons in our DFT code. If that leaves no O or no metal, the most changed one is added, which is that within 4 Å whose 1s level the defect moves most, up or down. In, Ga and Zn count as bonded to O within 2.65, 2.35 and 2.5 Å, and to H within 2.45, 2.2 and 2.25, and H to O within 1.3.", "film's_making": "The film is modelled by 7 cubic, periodic and stoichiometric cells of 153 atoms, with no surface and no hydrogen of their own. A learned potential cooled each from a melt, at 30 K/ps from 1,900 to 700 K, at no pressure. Most compositions were cooled more slowly, but those like this one then tend to crystallise. 3 more of this film's cells were dropped for beginning to crystallise. r²SCAN relaxed the cells to zero pressure, though a cube keeps a shear stress of about 1 GPa, and aged them: it put a vacancy (neutral, and +2) or a proton at each O, or a hydride beside each metal atom, relaxed, undid that and relaxed again, and kept any form that was over 0.04 eV lower with no O–O or metal–metal bond. A wider search can still find lower ones. A sputtered or ALD film isn't made so, and its structure may differ.", "known_errors": "An initial-state shift can have the wrong sign beside a defect: in our first 450 or so defects, r²SCAN's hole added 0.4 to 1.0 eV at a hydroxyl, and took 0.3 to 1.0 eV from a metal with trapped electrons, 0.2 ± 0.1 from a hydride's metal and 0.1 ± 0.2 from an O beside a vacancy. Beside a charged defect that was alone, with no free carriers, the shifts would be roughly 0.2 eV higher for each positive charge and lower for each negative one, which can be 100% of them, and that isn't added. The few drawn atoms leave the zero of the shifts with a hole unsure by about 0.04 eV, or 8% of a shift of 0.5 eV. In five defects' cells, a cutoff of 600 eV or four k-points moved r²SCAN's shifts by at most 0.01 eV, or 2% of their mean size. Between gases, such shifts were within about 5% of those of PySCF with all electrons, though each metal had only two or three gases. No larger cell was tried, and no second code has repeated a film.", "lab_check": "Against hydroxyls' measured O 1s shifts in eight crystalline hydroxides and oxyhydroxides, r²SCAN's were 14% (0.16 eV) off on average, mostly too small, which passes our bar of 25%. LAK's and HSE06's were 12% off. In amorphous InGaZnO₄, ZnGa₂O₄ and ZnAl₂O₄, seven separations of O 1s from a metal's line, less the same in that metal's own oxide, were 92% (0.23 eV) off in r²SCAN, which misses that bar, though the sources themselves scatter by 0.1 to 0.3 eV. The shifts of metal–metal bonds in GaSe and InSe had the right sign and were 33% too small, but are too few for a test. No shift at a vacancy or a hydride was checked.", "series": "XPS shifts: oxygen vacancies in amorphous In–Zn oxide (In:Zn = 1:3)", "cell": {"name": "cell 1, site 91", "atoms_with_no_defect": "In18 Zn54 O81", "side_Å": 12.35, "film's_density_g/cm³": 6.03}, "charge": "+2", "metals_about_the_vacant_site_in_the_perfect_film": "Zn4", "atoms_within_4_Å_of_the_defect_or_described_below,_by_their_numbers_in_this_cell,_xyz_in_Å": "the vacant site: 0.00 0.00 0.00; Zn 40: 0.57 -1.96 1.32; Zn 61: -2.14 -0.51 1.15; Zn 51: 0.82 0.03 -2.40; O 113: 1.72 -0.58 1.82; Zn 56: -0.80 2.52 0.11; O 137: -1.98 1.41 1.23; O 90: 0.30 -1.80 -2.11; Zn 35: 2.07 1.27 1.40; O 150: 1.20 2.53 0.19; O 109: -1.24 -2.00 1.90; Zn 47: -1.70 -2.07 -1.78; O 106: -2.99 -1.30 -0.45; O 107: -1.22 2.54 -1.75; O 102: 2.26 1.08 -2.19; O 108: 0.75 -3.49 0.25; Zn 34: 1.64 2.84 -1.72; In 14: 2.05 -2.88 -1.38; O 100: -0.59 0.19 -3.77; Zn 46: 3.55 -1.17 1.19", "atoms": [{"line": "O 1s of atom 90", "is": "the most changed O within 4 Å", "neighbours_(and_how_many_O_each_metal_has)": "Zn at 1.92 Å (3 O), Zn at 2.05 Å (4 O), Zn at 2.06 Å (4 O), In at 2.18 Å (5 O)", "from_the_defect_Å": 2.78, "in_the_perfect_film": "Zn at 1.96 Å (4 O), Zn at 2.02 Å (4 O), Zn at 2.03 Å (4 O), In at 2.13 Å (5 O)", "moved_from_there_Å": 0.18, "initial-state_shift_in_r²SCAN_eV": 0.65, "of_which_the_change_from_the_perfect_film_eV": 0.58, "shift_with_the_hole_eV": {"r²SCAN": 0.57, "LAK": 0.58, "HSE06": 0.62}}, {"line": "Zn 2p of atom 51", "is": "the most changed metal within 4 Å", "neighbours": "O at 1.79, 1.92 and 1.98 Å; nearest metal Zn at 2.58 Å", "from_the_defect_Å": 2.53, "in_the_perfect_film": "O at 1.90, 1.94, 2.02 and 2.06 Å; nearest metal Zn at 2.80 Å", "moved_from_there_Å": 0.6, "initial-state_shift_in_r²SCAN_eV": 0.79, "of_which_the_change_from_the_perfect_film_eV": 1.16, "shift_with_the_hole_eV": {"r²SCAN": 0.53, "LAK": 0.48, "HSE06": 0.57}}], "other_atoms_within_4_Å": {"columns": "the atom (and its neighbours), its distance from the defect in Å, its initial-state shift in r²SCAN, and the change in that from the perfect film, in eV", "rows": ["Zn 40 (3 O, was 4 O) 2.43 0.77 0.88", "Zn 61 (4 O) 2.49 0.69 0.74", "O 113 (Zn4) 2.57 0.67 0.55", "Zn 56 (4 O) 2.65 -0.15 0.02", "O 137 (InZn3) 2.72 0.69 0.22", "Zn 35 (4 O) 2.81 0.36 0.17", "O 150 (InZn3) 2.81 0.27 0.22", "O 109 (Zn4) 3.02 0.22 0.45", "Zn 47 (4 O) 3.21 0.39 0.09", "O 106 (Zn4) 3.29 0.58 0.18", "O 107 (Zn3) 3.31 -0.52 0.11", "O 102 (Zn3) 3.33 -0.43 0.33", "O 108 (InZn3) 3.58 0.06 0.29", "Zn 34 (4 O) 3.70 -0.44 0.05", "In 14 (5 O) 3.80 0.25 0.12", "O 100 (Zn5, was Zn4) 3.82 0.28 0.27", "Zn 46 (4 O) 3.92 -0.14 0.18"]}, "initial-state_shifts_in_r²SCAN_of_the_cell's_80_O": {"mean_change_from_the_perfect_film_of_the_10_within_4_Å_eV": 0.32, "greatest_eV": {"here": 0.69, "at_the_same_sites_in_the_perfect_film": 0.66}, "number_over_+0.8_eV": {"here": 0, "at_the_same_sites_in_the_perfect_film": 0}}, "rough_addition_to_the_shifts_beside_the_defect_if_it_were_alone,_with_no_background_or_free_carriers,_as_a_point_charge_in_the_film's_calculated_static_permittivity_eV": 0.41, "mean_seconds_for_one_hole_on_16_vCPUs,_with_the_last_two_starting_from_r²SCAN's_orbitals": {"the start in PBEsol": 176, "r²SCAN": 309, "LAK": 498, "HSE06": 1862}, "run_times": ["r²SCAN ground state, with core levels and field gradients, in VASP, 2 runs (152 to 153 atoms): 412 to 464 s each on 16 vCPUs (AMD EPYC).", "single points with a core hole in r²SCAN, then LAK, then HSE06, in VASP, 2 runs (152 atoms): 2,756 to 2,937 s each on 16 vCPUs (AMD EPYC, Intel Xeon).", "LAK ground state, with core levels and field gradients, in VASP (152 atoms): 587 s on 16 vCPUs (Intel Xeon).", "HSE06 ground state, with core levels and field gradients, in VASP (152 atoms): 2,296 s on 16 vCPUs (Intel Xeon)."]}